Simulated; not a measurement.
{"step": "Hf(NH3)Cp2Cl2* → Hf(NH3)Cp2Cl* + Cl*", "abbreviations": {"Cp": "cyclopentadienyl, C5H5"}, "face": "HfN(100)", "about": "Part of a network of reactions for the thermal atomic layer deposition of HfN on itself. The slab was cut from the crystal at rev-vdW-DF2's lattice (a = 4.529 Å), and is 6.9 Å thick, with its lowest 50% of atoms held and Hf and N outermost. In rev-vdW-DF2 it had the lowest surface energy of 6 endings with the film's own formula, of 6 low-index faces that aren't polar, each in its smallest cell. In rev-vdW-DF2's tests of this slab with Cl, CO and an adatom, a finer k-mesh than the energies' moved an energy of adsorption by up to 0.02 eV (1.1%), a wider cell (where the site was the same) by 0.01 eV (0.6%), and more held layers by 0.07 eV (3.0%), where the percentages are of those energies' mean size. Its low work function can bring the program's warning of density in the vacuum, but 7.5 Å more vacuum moved the energies of NH₃, NH₂ and Br by at most 0.001 eV (0.1% of their binding). Vibrations are taken on a rigid slab, so by the reduced mass the stretch of a bond to one of its N, other than H's, can be a quarter or more too low.", "method": "Plane-wave PAW DFT in our DFT code. rev-vdW-DF2 made the structures and vibrations, from starts that learned potentials proposed, and r²SCAN+rVV10, optB88-vdW and RPBE are single points on those structures. optB88-vdW is close kin to rev-vdW-DF2, so their agreement shows little, and RPBE has no dispersion, so it binds large fragments too weakly. A star marks what is adsorbed. Each fragment is alone in its cell on a clean face, where a film that grows is crowded and rough. Energies are electronic, with no zero-point energy unless they say so. The slab is Hf60N60, with its lowest 60 atoms held, in a cell of 1.54 nm² by 27.5 Å, with a dipole correction. Its k-mesh is 2×2 shifted for structures and 3×3 shifted for energies, which are extrapolated from a Gaussian smearing of 0.2 eV. Each energy had a search for lower electronic states. rev-vdW-DF2's also tested for a magnet, and the other methods have spin only where it found one. Wavenumbers are with the slab held still, so by the reduced mass the stretch of a bond to one of its atoms is too low, by up to about half where that atom is much the lighter. Reactants and products are each at their lowest found, and apart, from runs that aren't among those timed here. Atoms count as bonded within 1.22 times the sum of their covalent radii plus 0.1 Å, and hollows of different stacking aren't told apart.", "search": "The learned potential PET-MAD began 18 scans and 40 guesses with the bonds half made, and refined the lowest, which it also tried at 24 other places. Another learned potential climbed from 32 copies of the lowest tops. DFT tried 2 of the lowest paths, and a lower one may exist. Moves between sites and conformers are taken to be faster than the step. One calculator jumped between all these structures, which is the likely cause of any warning on its trajectory's energy.", "known_errors": ["Against 15 barriers of small molecules on Ru, Rh, Ir and NiAl, derived from measurements (three are those of functionals that match molecular beams, one of them RPBE), the mean absolute error was 0.41 eV (46% of the mean size) in rev-vdW-DF2, 0.50 (55%) in r²SCAN+rVV10, 0.35 (39%) in optB88-vdW and 0.16 (18%) in RPBE. On average rev-vdW-DF2 put the 7 from the gas 0.56 eV (77%) too low, the 5 splittings on the surface 0.29 eV (31%) too low and the 3 recombinations 0.28 eV (22%) too high. In rev-vdW-DF2, 29 differences between them of over 0.2 eV (0.87 on average) were 58% off, and 86% had the right sign. So rev-vdW-DF2 missed our pass mark (0.2 eV and 25%, with differences under 50% off and 85% right in sign). RPBE met it. Trends between faces are barely tested. No measured case had a halogen, a precursor or a large ligand, or was on Mo or a silicide.", "In all 26 whole reactions that were checked against tabulated enthalpies (of metal halides, carbonyls and RuO₄), all four methods put the way from the gaseous precursor to the film too far uphill, by a mean 1.6 to 1.9 eV a molecule (47% to 57% of the mean size). Their spread doesn't show this error, and how it's shared among the steps is unknown.", "A random 162 steps were searched again on PET-MAD alone, about three times as hard and from another seed. In rev-vdW-DF2 its top was over 0.1 eV lower (about 14% of a typical barrier) in 24, and that much higher in 11. Only 10 of the lower ones were converged saddles that lead to the products, and those were at most 0.5 eV lower.", "As a test of the program alone, VASP made r²SCAN+rVV10 single points on the same structures for 1099 steps of smaller fragments without spin. Its barriers differed from our DFT code's by a mean 0.004 eV (0.6% of their mean size), and by at most 0.03."], "outcome": "On the lowest proposed path DFT found no saddle, and its start relaxed straight to the products. The top is no stationary point: DFT relaxed it with its reacting coordinates held where PET-MAD's path was highest, and with springs on any other bond within the adsorbate that was about to part.", "reaction_energy_eV": {"optB88-vdW": -0.5, "RPBE": -0.9, "signs": "agree"}, "in_rev-vdW-DF2": {"apart": {"Hf(NH3)Cp2Cl2*": "C to 1 Hf (×2); H to 1 Hf; Cl to 1 Hf", "Hf(NH3)Cp2Cl*": "C to 1 Hf; Cl to 1 Hf", "Cl*": "Cl to 1 Hf"}, "along_the_path": {"top": {"eV_against_the_top_on_the_structures_mesh": 0.0, "parting_Hf1–Cl23_Å": 2.91, "bonded": "Cl to 1 Hf (×2)"}, "after": {"eV_against_the_top_on_the_structures_mesh": -0.62, "parting_Hf1–Cl23_Å": 4.53, "bonded": "C to 1 Hf; H to 1 Hf; Cl to 1 Hf (×2)"}}, "at_the_top": {"bonds_to_the_slab_Å": {"Cl22–Hf(s)": [2.68], "Cl23–Hf(s)": [2.6]}, "own_bonds_Å": {"Hf1–C2": 2.4, "Hf1–C4": 2.52, "C2–C4": 1.43, "Hf1–C6": 2.63, "C4–C6": 1.41, "Hf1–C8": 2.57, "C6–C8": 1.41, "Hf1–C10": 2.47, "C2–C10": 1.43, "C8–C10": 1.42, "Hf1–C12": 2.49, "Hf1–C14": 2.48, "C12–C14": 1.43, "Hf1–C16": 2.51, "C14–C16": 1.42, "Hf1–C18": 2.52, "C16–C18": 1.41, "Hf1–C20": 2.5, "C12–C20": 1.43, "C18–C20": 1.42, "Hf1–Cl22": 2.56, "Hf1–Cl23": 2.91, "Hf1–N24": 2.39}, "bader_charge_e": -0.64, "bader_charges_e": {"Hf1": 2.0, "C2": -0.19, "C4": -0.16, "C6": -0.11, "C8": -0.15, "C10": -0.18, "C12": -0.17, "C14": -0.17, "C16": -0.14, "C18": -0.13, "C20": -0.15, "Cl22": -0.74, "Cl23": -0.73, "N24": -1.05}, "work_function_eV": {"clean": 2.87, "with_it": 2.1}, "d_band_centre_of_the_bonded_atoms_when_clean_eV": 1.44, "moment_of_the_cell_μB": 0.57, "largest_move_of_a_slab_atom_Å": 0.12, "wavenumbers_cm-1": "51i 27 35 41 43 59 68 74 80 111 126 135 161 168 179 187 214 224 250 253 255 264 293 308 311 567 575 588 593 597 600 701 750 758 761 774 797 809 823 826 832 840 848 881 891 972 996 1002 1002 1038 1050 1052 1059 1112 1117 1198 1225 1245 1336 1348 1360 1367 1404 1418 1420 1424 1583 1596 3048 3081 3115 3116 3132 3136 3143 3148 3151 3164 3301 3400 3429", "structure_Å": "Hf1 0.00 0.00 4.41; C2 -2.04 1.26 4.22; H3 -2.96 0.70 4.36; C4 -1.32 1.98 5.22; H5 -1.60 2.07 6.27; C6 -0.22 2.61 4.60; H7 0.51 3.24 5.10; C8 -0.22 2.27 3.23; H9 0.54 2.60 2.52; C10 -1.37 1.47 2.97; H11 -1.58 0.92 2.05; C12 1.11 -1.67 5.88; H13 2.19 -1.84 5.79; C14 0.46 -0.73 6.73; H15 0.94 -0.05 7.43; C16 -0.94 -0.89 6.56; H17 -1.72 -0.33 7.07; C18 -1.16 -1.90 5.59; H19 -2.12 -2.22 5.21; C20 0.11 -2.38 5.16; H21 0.28 -3.14 4.40; Cl22 1.70 -0.67 2.61; Cl23 -1.61 -1.59 2.57; N24 2.09 1.01 4.99; H25 2.41 1.60 4.21; H26 2.79 0.27 5.07; H27 2.13 1.58 5.84; Hf(s) 1.55 -0.59 -0.06; Hf(s) -1.57 -1.38 -0.02"}}, "notes": ["Whatever has over nine atoms other than H is in a wider cell than the rest. Each energy is taken against its own cell's clean slab.", "Another path has a saddle in rev-vdW-DF2, at +0.10 eV from this top.", "In RPBE the top lies below the reactants or the products, so the barrier is only the rise to the higher of those."], "run_times": ["a search for a fragment's poses with the learned potential PET-MAD (147 atoms): 1,487 s on 16 vCPUs (AMD EPYC).", "a search for a step's saddles with the learned potential PET-MAD (147 atoms): 1,809 s on 16 vCPUs (AMD EPYC).", "rev-vdW-DF2 search for a saddle and its ends in our DFT code, with the learned potential PET-MAD choosing the steps, 2 runs (147 atoms): 2,250 to 11,445 s each on 16 vCPUs (AMD EPYC, Intel Xeon).", "rev-vdW-DF2 relaxation of a slab in our DFT code (120 atoms): 125 s on 16 vCPUs (AMD EPYC).", "a run of our DFT code that needed more memory (120 atoms): 345 s on 16 vCPUs (AMD EPYC).", "rev-vdW-DF2 single point on a slab in our DFT code, with a search for lower electronic states, 2 runs (120 to 147 atoms): 905 to 1,102 s each on 32 vCPUs (AMD EPYC, Intel Xeon).", "r²SCAN+rVV10 single point on a slab in our DFT code, with a search for lower electronic states (120 atoms): 994 s on 16 vCPUs (Intel Xeon).", "optB88-vdW single point on a slab in our DFT code, with a search for lower electronic states (120 atoms): 323 s on 16 vCPUs (Intel Xeon).", "RPBE single point on a slab in our DFT code, with a search for lower electronic states (120 atoms): 226 s on 16 vCPUs (Intel Xeon).", "rev-vdW-DF2 single point on a slab in our DFT code, with a search for lower electronic states (120 atoms): 122 s on 16 vCPUs (AMD EPYC).", "searches for saddles and their ends with a learned potential, and not DFT (147 atoms): 21 s on one shared H100.", "r²SCAN+rVV10 single point on a slab in our DFT code, with a search for lower electronic states (147 atoms): 984 s on 32 vCPUs (AMD EPYC).", "optB88-vdW single point on a slab in our DFT code, with a search for lower electronic states (147 atoms): 892 s on 32 vCPUs (Intel Xeon).", "RPBE single point on a slab in our DFT code, with a search for lower electronic states (147 atoms): 641 s on 32 vCPUs (AMD EPYC).", "rev-vdW-DF2 force constants of an adsorbate by finite differences in our DFT code, 5 runs (147 atoms): 3,246 to 10,059 s each on 16 vCPUs (Intel Xeon)."]}